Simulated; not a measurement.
{"formula": "RuIr3Ga4", "space_group": "I4/mmm", "property": "electric field gradients and quadrupole couplings", "method": {"name": "r²SCAN", "program": "dft", "known_error": "These runs use's own PAW data, which differ from the ground state's."}, "notes": ["The gradients are for atoms at rest. Vzz is the tensor's principal value of largest size. A coupling is the size of eQVzz/h, for the isotope's tabulated quadrupole moment Q (Stone, IAEA, INDC(NDS)-0833, 2021). A site's number counts its element's sites in the structure's order.", "Spin–orbit coupling is left out, which can move the gradients at and beside Ir. In our tests it moved some heavy elements' by next to nothing, and Bi's in Bi₂Se₃ by over half."], "caution": "Some of these results are doubtful; see the notes after them.", "structure": {"cell": {"a": 4.261, "c": 12.067}, "sites": [["Ru", "2a", 0, 0, 0], ["Ir", "2b", 0, 0, 0.5], ["Ir", "4e", 0, 0, 0.2494], ["Ga", "8g", 0, 0.5, 0.1227]], "relaxed_in": "r²SCAN", "starting_structure": "a guess, made by putting other elements into another crystal's structure, and relaxing or resizing it with learned potentials"}, "values": {"sites": {"Ru": {"Vzz_1e21_V_per_m2": 0.77, "asymmetry": 0.0, "isotope": "101Ru", "quadrupole_coupling_size_MHz": 8.57, "highest_NQR_line_MHz": 2.57}, "Ir1": {"Vzz_1e21_V_per_m2": 7.52, "asymmetry": 0.0, "Vzz_axis": "along c", "isotope": "191Ir", "quadrupole_coupling_size_MHz": 148, "highest_NQR_line_MHz": 74.2}, "Ir2": {"Vzz_1e21_V_per_m2": -3.72, "asymmetry": 0.0, "Vzz_axis": "along c", "isotope": "191Ir", "quadrupole_coupling_size_MHz": 73.5, "highest_NQR_line_MHz": 36.7}, "Ga": {"Vzz_1e21_V_per_m2": -0.27, "asymmetry": 0.4, "isotope": "69Ga", "quadrupole_coupling_size_MHz": 1.12, "highest_NQR_line_MHz": 0.577}}}, "ground_state": {"method": "r²SCAN", "program": "dft", "energy_above_hull_meV_per_atom": 0, "magnetic_order": "none"}, "notes_on_the_results": {"notes": ["By Löwdin's projections in the DFT code, Ir1's d orbitals hold 8.14 electrons, and dxy + dx²−y² − (dxz + dyz)/2 − dz² is +0.01, with z along the axis of Vzz; Ir2's d orbitals hold 8.13 electrons, and dxy + dx²−y² − (dxz + dyz)/2 − dz² is −0.01, with z along the axis of Vzz. These counts move charge from anions to cations, so they compare only between sites with like neighbours, and to about 0.03 electron. A positive imbalance makes Vzz more positive, but uneven p orbitals, which aren't counted, often outweigh it.", "The gradient at Ir1 and Ir2 is less sure than the known error says.", "At Ru and Ga, a coarser mesh of k-points may change the gradient by up to a quarter, or by 0.04 × 10²¹ V/m² where it is small.", "The remaining notes are on the crystal's structure and ground state.", "Learned potentials relaxed some other structures of this formula and put them higher, and DFT didn't calculate them, so one may still be lower."]}, "run_times": {"this_property": ["r²SCAN single point with electric field gradients (8 atoms, 4,000 k-points): 66 s on 4 vCPUs (Intel Xeon).", "r²SCAN single point with electric field gradients on a coarser k-mesh as a check (8 atoms, 1,728 k-points): 27 s on 4 vCPUs (Intel Xeon).", "r²SCAN single point (8 atoms, 800 k-points): 20 s on 4 vCPUs (AMD EPYC).", "Together these used 7.5 vCPU-minutes."]}}